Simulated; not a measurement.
{"material": "amorphous Si₄₂N₃₁H₂₇ at 2.262 g/cm³", "family": "covalent amorphous films", "design": {"base": "Si", "second": "H", "second_percent": 27, "third": "N", "third_percent": 31, "fourth": null, "fourth_percent": 0, "packing": 89}, "nominal_atomic_percent": {"H": 27.0, "N": 31.0, "Si": 42.0}, "method": "One cell of this glass, which learned potentials quenched from the melt and DFT then relaxed. One cell's values scatter about the glass's. Springs hindered gas molecules from forming while it was hot, and where there is Si they also hinder any O from bonding to C or H. The density is an input. So fast a quench leaves far more dangling bonds than a real film has, and the composition may really crystallise or unmix. VASP then calculated the cells in r²SCAN+rVV10 at one k-point, without spin. A cell counts as relaxed if no force is over 0.15 eV/Å. A learned potential proposes how the ions follow a strain or a field, and directions in which it slides are pinned. That can leave one cell's modulus a fifth too high. The moduli are Voigt's averages, an upper bound. Neighbours are counted within 0.4 Å of the sum of their covalent radii but not across four-membered rings, and their means are over the atoms other than hydrogen. The mean bond length averages each kind of bond's median, and leaves out bonds to hydrogen. The formation energy is from the elements' crystals and molecules, whose runs had their own cutoff and k-meshes, with no correction. The electrons' responses are plain r²SCAN's. The spectrum is of independent electrons on a finer mesh, with the empty bands raised by HSE06's shift. The index is at 633 nm, from ε∞ in a finite field, with that spectrum's dispersion. A defect's absorption can pull a cell's index below √ε∞.", "check_against_measurements": {"summary": "Against measurements on deposited films, at their measured densities, this method's mean error, and its root-mean-square error in a change, were: Young's modulus 15% high and 31% (9 cases, and 4 with no value); index 31% high and 76% (10 cases, and 7 with no value); dielectric constant κ 4% low and 23% (13 cases, and 1 with no value). Over amorphous materials of all sorts, they were 1% high and 2% for 50 bond lengths, and 1% high and 13% for 53 coordination numbers. The index did no better than predicting no change. No formation energy or thermal conductivity was compared.", "properties": {"Young's modulus": {"bar": "missed, with an error in a change of 31%, against a bar of 22% and 143% for predicting no change", "least_change_taken_as_resolved": "37%"}, "dielectric constant κ": {"bar": "missed, with an error in a change of 23%, against a bar of 15% and 40% for predicting no change", "least_change_taken_as_resolved": "27%"}, "mean bond length": {"bar": "missed, with an error in a change of 2.7% among films, against a bar of 2% and 22% for predicting no change", "least_change_taken_as_resolved": "4%"}, "mean coordination number": {"bar": "missed, with an error in a change of 13% (15% among films), against a bar of 10% and 69% for predicting no change", "least_change_taken_as_resolved": "17%"}}, "failed": {"refractive index": "an error in a change of 76%, against a bar of 3.5% and 18% for predicting no change"}}, "atoms_in_the_cell": {"H": 33, "N": 39, "Si": 52}, "density_g_per_cm3": 2.262, "youngs_modulus_gpa": 104.376, "mean_coordination": 3.505, "mean_bond_length_angstrom": 1.865, "formation_energy_ev_per_atom": -0.558, "pressure_gpa": -1.056, "static_dielectric_constant": 8.102, "refractive_index": 2.506, "bulk_modulus_gpa": 72.768, "shear_modulus_gpa": 41.388, "electronic_dielectric_constant": 5.096, "hse06_gap_between_levels_at_gamma_ev": 1.264, "failures": [], "structure_from_the_learned_potential": {"cubic_cell_side_angstrom": 11.441, "positions_angstrom": {"H": [[5.988, 10.998, 4.453], [0.04, 7.265, 8.672], [7.185, 9.928, 6.997], [5.354, 1.741, 2.286], [8.321, 10.54, 5.244], [3.592, 2.85, 4.89], [6.296, 1.843, 8.06], [9.935, 7.382, 6.876], [3.28, 5.483, 10.032], [2.763, 2.99, 9.714], [7.744, 6.649, 7.375], [9.179, 7.688, 4.51], [8.115, 11.139, 9.337], [8.218, 6.783, 10.321], [4.727, 3.713, 6.736], [7.732, 8.634, 10.959], [6.492, 2.828, 10.135], [1.765, 3.437, 3.498], [9.103, 7.482, 1.352], [9.186, 8.022, 9.057], [2.325, 6.006, 3.945], [4.107, 5.859, 7.995], [0.371, 7.193, 4.218], [11.018, 8.199, 10.696], [0.578, 5.284, 5.642], [8.107, 0.774, 3.051], [3.959, 8.202, 1.255], [5.585, 4.884, 10.728], [2.163, 3.435, 7.404], [6.666, 0.412, 10.167], [6.553, 1.223, 3.681], [5.264, 1.442, 5.693], [9.552, 9.648, 11.101]], "N": [[9.276, 5.022, 8.786], [6.113, 6.931, 0.779], [10.406, 3.396, 1.332], [7.366, 5.986, 3.767], [8.371, 3.539, 2.754], [8.85, 2.204, 8.614], [6.254, 3.56, 4.616], [6.256, 8.551, 4.856], [9.681, 11.362, 7.353], [0.66, 10.15, 0.394], [1.513, 4.391, 0.105], [3.589, 5.63, 1.189], [2.01, 7.457, 10.877], [8.068, 1.704, 0.593], [11.35, 9.647, 3.847], [10.871, 3.358, 4.319], [9.84, 11.133, 1.709], [4.688, 6.93, 3.396], [10.939, 3.238, 10.072], [10.404, 0.415, 10.239], [10.161, 0.605, 4.573], [5.584, 8.002, 7.676], [5.895, 4.392, 1.874], [8.022, 4.573, 0.083], [0.658, 0.867, 3.097], [10.461, 5.75, 11.409], [10.98, 3.476, 7.175], [7.232, 4.092, 7.2], [3.302, 7.393, 5.971], [5.605, 5.982, 5.833], [2.395, 8.574, 3.536], [1.314, 1.548, 11.326], [9.37, 5.338, 5.769], [0.26, 7.649, 1.682], [1.225, 1.661, 5.735], [10.079, 5.706, 3.0], [0.831, 1.428, 8.508], [7.831, 1.574, 6.013], [3.805, 2.754, 0.643]], "Si": [[6.442, 5.226, 0.434], [6.317, 8.467, 11.349], [9.24, 0.53, 8.919], [0.037, 1.741, 4.467], [4.921, 11.06, 8.851], [6.956, 4.34, 3.261], [8.407, 5.355, 7.282], [7.539, 2.417, 7.514], [2.398, 2.91, 11.143], [6.008, 9.211, 6.466], [5.903, 4.336, 6.107], [0.159, 1.643, 10.075], [5.572, 9.785, 3.724], [3.128, 2.853, 3.487], [4.607, 6.945, 1.67], [1.927, 11.409, 0.408], [4.179, 4.051, 1.779], [6.06, 6.882, 4.435], [2.425, 8.638, 6.881], [10.293, 6.622, 1.512], [10.056, 3.966, 2.934], [9.005, 6.247, 4.289], [2.051, 0.087, 5.943], [4.021, 10.478, 6.758], [2.528, 5.801, 11.264], [8.981, 0.298, 5.789], [8.187, 0.306, 1.68], [0.605, 9.754, 5.522], [3.171, 7.168, 4.244], [0.704, 8.381, 0.165], [2.347, 0.641, 2.705], [6.476, 1.875, 4.954], [10.902, 10.133, 7.447], [6.087, 10.405, 1.408], [4.595, 6.773, 6.955], [10.336, 8.028, 8.135], [3.201, 10.116, 3.84], [11.256, 4.201, 0.047], [10.782, 11.157, 3.197], [6.663, 1.642, 10.989], [2.915, 10.606, 9.906], [1.006, 2.544, 7.22], [4.889, 1.339, 0.937], [10.449, 10.706, 0.129], [0.694, 8.248, 3.249], [1.381, 11.225, 8.26], [2.797, 8.312, 9.487], [10.832, 4.412, 5.727], [8.993, 5.556, 10.448], [5.114, 8.732, 9.231], [10.035, 3.487, 8.645], [8.656, 3.246, 1.064]]}}, "structure_relaxed_by_dft": {"cubic_cell_side_angstrom": 11.441, "positions_angstrom": {"H": [[6.053, 10.993, 4.454], [11.378, 7.233, 8.68], [7.282, 9.859, 7.009], [5.283, 1.776, 2.326], [8.357, 10.505, 5.215], [3.588, 2.841, 4.84], [6.337, 1.867, 8.002], [9.769, 7.44, 6.939], [3.284, 5.498, 10.028], [2.748, 3.038, 9.664], [7.695, 6.67, 7.345], [9.149, 7.736, 4.476], [7.987, 11.348, 9.271], [8.134, 6.741, 10.33], [4.729, 3.664, 6.738], [7.782, 8.6, 10.979], [6.746, 2.342, 9.96], [1.749, 3.495, 3.464], [9.074, 7.516, 1.345], [9.129, 8.097, 9.17], [2.336, 5.994, 3.965], [4.077, 5.845, 8.007], [0.374, 7.185, 4.219], [10.98, 8.205, 10.708], [0.607, 5.383, 5.551], [8.125, 0.642, 3.201], [3.973, 8.206, 1.242], [5.565, 4.83, 10.699], [2.262, 3.419, 7.427], [6.839, 11.362, 10.737], [6.519, 1.248, 3.586], [5.251, 1.411, 5.635], [9.509, 9.665, 11.096]], "N": [[9.27, 5.056, 8.756], [6.124, 6.889, 0.77], [10.394, 3.397, 1.325], [7.355, 5.978, 3.782], [8.365, 3.547, 2.759], [8.921, 2.256, 8.496], [6.226, 3.551, 4.601], [6.247, 8.536, 4.895], [9.664, 11.356, 7.338], [0.637, 10.169, 0.359], [1.502, 4.405, 0.091], [3.583, 5.631, 1.191], [1.999, 7.469, 10.886], [8.041, 1.637, 0.707], [11.397, 9.664, 3.873], [10.873, 3.39, 4.318], [9.857, 11.12, 1.732], [4.692, 6.928, 3.399], [10.923, 3.27, 10.059], [10.368, 0.437, 10.223], [10.195, 0.62, 4.581], [5.573, 8.002, 7.705], [5.882, 4.379, 1.869], [8.003, 4.497, 0.05], [0.678, 0.882, 3.098], [10.421, 5.757, 11.409], [11.071, 3.59, 7.162], [7.253, 4.106, 7.132], [3.323, 7.434, 5.978], [5.568, 5.973, 5.841], [2.409, 8.582, 3.56], [1.306, 1.568, 11.291], [9.394, 5.383, 5.751], [0.252, 7.67, 1.686], [1.238, 1.702, 5.734], [10.06, 5.724, 2.981], [0.766, 1.467, 8.478], [7.827, 1.56, 5.943], [3.806, 2.768, 0.587]], "Si": [[6.431, 5.183, 0.405], [6.356, 8.436, 11.36], [9.222, 0.588, 8.875], [0.052, 1.775, 4.469], [4.957, 11.137, 8.953], [6.943, 4.339, 3.26], [8.399, 5.393, 7.247], [7.571, 2.437, 7.442], [2.389, 2.932, 11.091], [6.047, 9.211, 6.514], [5.88, 4.329, 6.094], [0.124, 1.669, 10.06], [5.595, 9.764, 3.777], [3.092, 2.854, 3.448], [4.619, 6.941, 1.667], [1.913, 11.413, 0.331], [4.168, 4.052, 1.762], [6.053, 6.877, 4.453], [2.424, 8.668, 6.888], [10.266, 6.651, 1.5], [10.046, 3.983, 2.927], [8.996, 6.281, 4.274], [2.105, 0.134, 5.952], [4.077, 10.477, 6.855], [2.525, 5.812, 11.263], [8.986, 0.285, 5.76], [8.198, 0.257, 1.799], [0.619, 9.806, 5.552], [3.184, 7.165, 4.263], [0.687, 8.398, 0.157], [2.346, 0.633, 2.669], [6.46, 1.858, 4.892], [10.871, 10.117, 7.447], [6.148, 10.313, 1.484], [4.586, 6.776, 6.985], [10.241, 8.048, 8.196], [3.227, 10.128, 3.813], [11.239, 4.217, 0.043], [10.813, 11.162, 3.211], [6.699, 1.358, 11.043], [2.883, 10.616, 9.814], [1.051, 2.598, 7.216], [4.877, 1.376, 0.952], [10.421, 10.72, 0.119], [0.704, 8.247, 3.255], [1.334, 11.276, 8.21], [2.778, 8.319, 9.475], [10.877, 4.492, 5.7], [8.958, 5.535, 10.432], [5.11, 8.748, 9.265], [10.076, 3.548, 8.598], [8.636, 3.207, 1.077]]}}, "run_times": ["melt and quenches on learned NEPs in LAMMPS, and an anneal on PET-MAD-S 1.6, 6 runs (121 to 124 atoms): 5,898 to 7,524 s each on 4 vCPUs (AMD EPYC).", "r²SCAN+rVV10 relaxation in VASP, 6 runs (121 to 124 atoms): 690 to 1,413 s each on 16 vCPUs (AMD EPYC).", "r²SCAN response to a field in VASP, 4 runs (121 to 124 atoms): 1,044 to 2,137 s each on 16 vCPUs (AMD EPYC).", "r²SCAN+rVV10 force constants in VASP, 4 runs (121 to 124 atoms): 613 to 858 s each on 16 vCPUs (AMD EPYC).", "r²SCAN+rVV10 elastic constants in VASP, 6 runs (121 to 124 atoms): 818 to 1,350 s each on 16 vCPUs (AMD EPYC).", "HSE06 levels in VASP, 4 runs (121 to 124 atoms): 122 to 130 s each on 16 vCPUs (AMD EPYC).", "r²SCAN optical spectrum in VASP, 4 runs (121 to 124 atoms): 378 to 718 s each on 16 vCPUs (AMD EPYC)."]}